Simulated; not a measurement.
{"subject": "Diffusion of one C adatom on Co(0001)", "series": ["Adatoms on Co(0001), in which the adatom changes", "C adatoms on metals' close-packed faces, in which the substrate's metal changes"], "substrate": "The cell has Co₆₄ and one adatom, in 10.06 × 10.06 Å at 60°, and is 22.0 Å high. It was cut from the hcp crystal (a = 2.516 Å in RPBE, and r²SCAN+rVV10's c/a of 1.626), with close-packed rows along x, and its lowest 32 atoms are held. In RPBE the slab's moments of over 0.3 μB are all parallel. The clean slab was relaxed in each semilocal method, also from one random shake, which found nothing lower by over 0.02 eV. No other reconstruction was tried, whatever the real face does.", "method": {"RPBE": "Plane-wave PAW in the DFT code, with a cutoff of 420 eV (the middle of a smooth one), 3 × 3 k-points centred on Γ, Gaussian smearing of 0.15 eV extrapolated to zero, and a dipole correction. Spin is collinear, with a free moment. Each site and saddle is converged to 0.03 eV/Å on DFT's own forces, and each saddle's DFT curvature along its path is negative or nearly zero, unless a doubt says otherwise. Forces had an SCF tolerance of 1e-6 eV an atom, which is looser than the default. Each energy had the default, and the program's search for lower electronic states. In a magnetic slab that search keeps the order of the slab's moments.", "r²SCAN+rVV10": "Converged in the same way at its own lattice constant (-2.1%), with a cutoff of 510 eV. RPBE's points didn't give its barriers, so it had a search of its own, from those paths.", "search": "The learned potential PET-OMat-S v1.0.0, corrected to this case's 11 RPBE points, proposed the structures. From 6 unlike places it found 2 sites and traced 2 paths between sites. Exchange with the surface's atoms isn't covered. Every energy here is DFT's, but which sites a saddle joins, and the stability of each point in other directions, rest on that corrected potential.", "left_out": "The energies have no zero-point or thermal part, and no spin–orbit coupling. The cell is neutral, and the surface has no defects but those named."}, "known_errors": ["Against 87 measured barriers on flat faces, mostly of metals, r²SCAN+rVV10's median error is 26% (0.08 eV), more often too high than too low, which misses our mark of 20%. Between cases that share an adatom or a substrate and differ by over 0.1 eV, it has the right order in 169 of 186 pairs, with a mean error of 47% of the mean difference. The measurements have errors too, and those of different laboratories sometimes differ severalfold. On the 67 that all three have, the median errors are 25% in r²SCAN+rVV10, 26% in PBEsol and 19% in RPBE.", "Against 26 measured adsorption energies of metal atoms, nearly all on metals, r²SCAN+rVV10's median error is 26% (0.53 eV; always guessing the measured median gives 15%), and it binds too strongly in 21. That misses our mark of 10%.", "A harder search from other starts, begun on another potential, was made for 24 random cases of this sort. It changed none of 31 barriers by over 0.03 eV, and 2 more had a value in only one of the searches. Rearranged structures are only met by chance, and it met one over 0.1 eV below the usual search's lowest in 1 of those cases. In one its lowest site was 1.6 eV (20%) higher.", "In 15 random cases on flat metals, two more layers with a finer k-mesh and more vacuum changed barriers by a mean of 0.01 eV (2% of their mean size) and at most 0.03 eV, and adsorption energies by a mean of 0.04 eV (1% or less of their mean size) and at most 0.14 eV. In 1 case the larger cell gave no barrier. In one more the two cells' lowest sites were unlike structures, 2.8 eV apart.", "In 11 random cases on flat metals, a wider cell changed barriers by a mean of 0.01 eV (3% of their mean size) and at most 0.07 eV, and adsorption energies by a mean of 0.04 eV (1% of their mean size) and at most 0.11 eV. In one more the two cells' lowest sites were unlike structures, 1.1 eV apart."], "meanings": "An adsorption energy is from the clean slab and the free atom, and is negative where the atom binds. A barrier for hopping is the highest saddle on the lowest route that was found from the adatom's lowest site to a copy of it, less that site's energy. A structure counts as rearranged, and not as a site, if an atom of the slab has left its place, or if the adatom lies over 2 Å below where it would touch the slab from above (by covalent radii).", "doubts": ["Some of these results are doubtful; see the notes after them."], "energies_eV": {"barrier for hopping, in the easiest direction": {"RPBE": 0.279, "r²SCAN+rVV10": 0.159}, "adsorption energy": {"RPBE": -6.368, "r²SCAN+rVV10": -6.428}}, "rates_per_second": {"about": "At 25, 100, 250 and 400 °C, for crossing one copy of that saddle from the site that its barrier counts from, by transition-state theory with no tunnelling or recrossing. Every method takes RPBE's prefactors, which treat the adatom alone, on a held slab, as a quantum harmonic oscillator. The prefactors haven't been checked against measurements, and an error of 0.1 eV in a barrier changes a rate 49-fold at 25 °C and 5.6-fold at 400 °C.", "hopping, in the easiest direction": {"prefactor": "1.3e13, 1.3e13, 1.2e13, 1.2e13 (from vibrations of 14.0, 14.0 and 16.5 THz at the site, and 14.1 and 19.4 THz across the saddle)", "note": "The barrier is under 3 kT from 400 °C in r²SCAN+rVV10. The motion is then no longer by separate hops, and the rate is only a scale.", "RPBE": "2.5e8, 2.1e9, 2.5e10, 9.8e10", "r²SCAN+rVV10": "2.7e10, 8.9e10, 3.6e11, 7.7e11"}}, "routes_in_RPBE": {"barrier for hopping, in the easiest direction": "Routes of this height span the whole plane. On the corrected potential one of them has 2 moves, of 1.5 and 1.5 Å, and advances by (1.3, -2.2) Å."}, "sites_and_saddles_in_RPBE": {"lowest site": {"place": "an hcp hollow (above an atom of the second layer)", "nearest_neighbours_A": "3 Co at 1.79", "height_over_the_clean_slab's_outermost_atom_A": 0.99, "most_displaced_atom_of_the_slab": "Co, by 0.09 Å", "adatom's_Bader_charge_e": -0.69, "adatom's_Hirshfeld_moment_muB_along_the_top_layer's": -0.14, "change_in_the_work_function_eV": 0.12, "atoms_around_the_adatom_A": "C 0.00 0.00 0.00; Co 0.00 1.52 -0.94; Co -1.32 -0.76 -0.94; Co 1.32 -0.76 -0.94; Co 0.00 0.00 -2.95; Co 0.00 -2.93 -1.00; Co 2.54 1.47 -1.00; Co -2.54 1.47 -1.00; Co -1.26 2.17 -2.96; Co -1.25 -2.18 -2.96; Co -2.51 0.00 -2.96; Co 2.51 0.00 -2.96; Co 1.26 2.17 -2.96; Co 1.25 -2.18 -2.96; Co 1.26 3.64 -1.01; Co -2.52 -2.91 -1.01; Co -3.78 -0.73 -1.01; Co 2.52 -2.91 -1.01; Co -1.26 3.64 -1.01; Co 3.78 -0.73 -1.01"}, "saddle of the hop": {"energy_over_the_lowest_site_eV": 0.279, "place": "0.3 Å from a bridge", "nearest_neighbours_A": "1 Co at 1.74, 1 Co at 1.75, 1 Co at 1.98", "height_over_the_clean_slab's_outermost_atom_A": 0.96, "most_displaced_atom_of_the_slab": "Co, by 0.22 Å", "adatom's_Bader_charge_e": -0.72, "adatom's_Hirshfeld_moment_muB_along_the_top_layer's": -0.11, "change_in_the_work_function_eV": 0.09, "adatom's_rough_share_of_the_motion_along_the_path": 0.69, "atoms_around_the_adatom_A": "C 0.00 0.00 0.00; Co -0.94 1.15 -0.91; Co 0.53 -1.39 -0.91; Co 1.56 0.90 -0.84; Co -2.02 -1.17 -0.90; Co -0.84 -0.48 -2.91; Co 0.42 3.19 -0.96; Co 2.97 -1.23 -0.96; Co 0.40 1.70 -2.91; Co 1.67 -0.50 -2.91; Co -0.84 -3.43 -0.97; Co -3.39 0.98 -0.97; Co -2.13 3.19 -0.97; Co 1.70 -3.44 -0.97; Co -2.13 1.69 -2.96; Co 0.40 -2.69 -2.96"}, "other site 1": {"energy_over_the_lowest_site_eV": 0.235, "place": "an fcc hollow (above no atom of the second layer)", "nearest_neighbours_A": "3 Co at 1.80", "height_over_the_clean_slab's_outermost_atom_A": 1.1, "most_displaced_atom_of_the_slab": "Co, by 0.11 Å", "adatom's_Bader_charge_e": -0.69, "adatom's_Hirshfeld_moment_muB_along_the_top_layer's": -0.1, "change_in_the_work_function_eV": 0.13, "atoms_around_the_adatom_A": "C 0.00 0.00 0.00; Co 0.00 -1.49 -1.00; Co 1.29 0.75 -1.00; Co -1.29 0.75 -1.00; Co -2.53 -1.46 -1.10; Co 2.53 -1.46 -1.10; Co 0.00 2.93 -1.10; Co 1.26 -0.73 -3.05; Co -1.26 -0.73 -3.05; Co 0.00 1.45 -3.05; Co -1.26 -3.63 -1.12; Co 1.26 -3.63 -1.12; Co -3.77 0.73 -1.12; Co 3.77 0.73 -1.12; Co -2.51 2.91 -1.12; Co 2.52 2.91 -1.12"}}, "in_the_other_searches": {"r²SCAN+rVV10": {"lowest site": {"place": "an fcc hollow (above no atom of the second layer)", "nearest_neighbours_A": "3 Co at 1.79", "size_of_the_adatom's_moment_muB": 0.09}, "saddle of the easiest hop": {"place": "0.2 Å from a bridge", "nearest_neighbours_A": "2 Co at 1.73, 1 Co at 2.02", "size_of_the_adatom's_moment_muB": 0.15}}}, "clean_surface": {"work_function_eV": {"RPBE": 4.75, "r²SCAN+rVV10": 5.11}, "top_layer's_d_band_centre_from_the_Fermi_level_eV": {"RPBE": {"Co": -1.36}}, "largest_Hirshfeld_moment_of_an_atom_muB": {"RPBE": 1.77, "r²SCAN+rVV10": 1.87}}, "free_atom": {"moment_muB": {"RPBE": 2.0, "r²SCAN+rVV10": 2.0}}, "notes_on_the_results": {"doubts": ["The separate search in r²SCAN+rVV10 gave a lower barrier for hopping in the easiest direction. Its saddle isn't quite RPBE's, so the difference may be a missed path's, and not the functional's."]}, "run_times": ["r²SCAN+rVV10 relaxation of a bulk metal in the DFT code (2 atoms): 14 s on 8 vCPUs (AMD EPYC).", "r²SCAN+rVV10 relaxation of a clean slab (64 atoms): 1,000 s on 16 vCPUs (AMD EPYC).", "RPBE relaxation of a bulk metal in the DFT code (2 atoms): 13 s on 8 vCPUs (AMD EPYC).", "RPBE relaxation of a clean slab, 2 runs (64 atoms): 28 to 134 s each on 16 vCPUs (AMD EPYC).", "search for sites and paths on the learned potential PET-OMat-S v1.0.0 (65 atoms): 73 s on 8 vCPUs (AMD EPYC).", "RPBE single points that steer the search in the DFT code, 2 runs (65 atoms): 95 to 162 s each on 16 vCPUs (AMD EPYC 9755, Intel Xeon).", "search for sites and paths on the learned potential PET-OMat-S v1.0.0, corrected to the DFT points so far, 3 runs (65 atoms): 57 to 105 s each on 8 vCPUs (Intel Xeon).", "RPBE points that settle a minimum, and its search for lower states, in the DFT code, 2 runs (65 atoms): 179 to 237 s each on 16 vCPUs (AMD EPYC, Intel Xeon).", "RPBE points that settle a saddle, and its search for lower states, in the DFT code (65 atoms): 250 s on 16 vCPUs (Intel Xeon).", "RPBE single point of a clean slab, with the search for lower states, in the DFT code (64 atoms): 142 s on 16 vCPUs (AMD EPYC).", "RPBE states of a free atom in the DFT code (1 atoms): 84 s on 8 vCPUs (AMD EPYC 9755).", "RPBE single points for the adatom's vibrations in the DFT code, 2 runs (65 atoms): 258 to 514 s each on 16 vCPUs (AMD EPYC, AMD EPYC 9755).", "r²SCAN+rVV10 single point of a clean slab, with the search for lower states, in the DFT code (64 atoms): 250 s on 16 vCPUs (AMD EPYC).", "r²SCAN+rVV10 states of a free atom in the DFT code (1 atoms): 70 s on 8 vCPUs (Intel Xeon).", "r²SCAN+rVV10 points that settle a minimum, and its search for lower states, in the DFT code, 2 runs (65 atoms): 300 to 640 s each on 16 vCPUs (AMD EPYC, Intel Xeon).", "r²SCAN+rVV10 points that settle a saddle, and its search for lower states, in the DFT code (65 atoms): 1,973 s on 16 vCPUs (Intel Xeon)."]}